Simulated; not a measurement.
{"formula": "IrP3", "space_group": "Im-3", "property": "Bader charges", "method": {"name": "r²SCAN, with Bader's analysis of the density", "program": "our DFT code", "known_error": "In our tests on over 100 crystals, our DFT code's and VASP's mean charges of an element differed by 0.01 e in the median, and by about 0.3 e at most, in perchlorates, where our DFT code's match a calculation with all the electrons."}, "notes": ["A Bader charge is not an oxidation state: in a salt it's usually smaller, and in an alloy it also counts how the atoms share the space.", "Our own script averages the atoms' charges, and gives any maximum of the density on a bond between two like atoms of a non-metal or metalloid to those atoms.", "The values leave out spin–orbit coupling."], "caution": "The crystal's structure or ground state is in some doubt; see the notes after the results.", "values": {"mean_charges_e": {"Ir": -0.08, "P": 0.03}, "mean_basin_volumes_Å3": {"Ir": 17.6, "P": 15.7}}, "structure": {"cell": {"a": 8.043}, "sites": [["Ir", "8c", 0.25, 0.25, 0.25], ["P", "24g", 0, 0.1393, 0.3542]], "relaxed_in": "r²SCAN", "starting_structure": "a calculated one from the Materials Project"}, "ground_state": {"method": "r²SCAN", "program": "our DFT code", "energy_above_hull_meV_per_atom": 0, "magnetic_order": "none"}, "notes_on_the_results": {"notes": ["The remaining notes are on the crystal's structure and ground state.", "In r²SCAN, a gap as narrow as this crystal's is often half the real one, or less."]}, "run_times": {"this_property": ["Our DFT code, r²SCAN single point with Bader charges (16 atoms, 6×6×6 k-mesh): 13 s on 4 vCPUs (AMD EPYC)."]}}